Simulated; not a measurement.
{"formula": "Ag2AuSiSe4", "space_group": "I-42m", "property": "orbital make-up of the electronic states", "method": {"name": "r²SCAN+rVV10, with Löwdin's projections of the states", "program": "our DFT code", "known_error": "In our tests on 61 crystals, our DFT code and VASP agreed within 0.05 eV on a centre and 1 point on a share nine times in ten, but another choice of orbitals often changes a share by 10 to 60% of itself, and typically moves a centre by 0.1 eV, or by 0.3 for an early metal's d and 0.7 for a metal's p."}, "notes": ["Our DFT code projects the states on free atoms' orbitals, made orthogonal by Löwdin's method, and our own script averages over energy, so counts and shares are approximate.", "A shell's centre is the mean energy of the middle 80% of its filled states, over all its element's atoms, and its marks are the means around their 10% and 90% points. Its count includes its share of the bonds, so a formally empty shell has one too.", "Energies are from the Fermi level, and states are counted down to −12 eV, or −17 for Si 3p and Se 4p. A shell may have gaps between its marks, so its centre is a mean and needn't be a level. Weight in a distant band can pull a mark far out, and the centre too.", "Densities of states are of both spins, and are converged to about 5%, except beside narrow peaks and in dips. Those at the Fermi level are averaged over about 0.1 eV, so beside a steep edge they take in its tail.", "The rest of the states lies in shells that aren't named, such as most elements' outer s, or in no orbital, as between the atoms. Most metals' empty p shells aren't projected on, so their neighbours' counts and shares take in part of that weight.", "These states are calculated without spin–orbit coupling, which would split Au 5d and Se 4p."], "values": {"filled_shells": {"Ag 4d": {"electrons_per_atom": 9.8, "centre_eV": -3.67, "lower_mark_eV": -4.8, "upper_mark_eV": -1.8}, "Au 5d": {"electrons_per_atom": 9.6, "centre_eV": -3.52, "lower_mark_eV": -5.0, "upper_mark_eV": -1.4}, "Si 3p": {"electrons_per_atom": 2.3, "centre_eV": null, "lower_mark_eV": null, "upper_mark_eV": -2.0}, "Se 4p": {"electrons_per_atom": 4.6, "centre_eV": -3.28, "lower_mark_eV": -5.9, "upper_mark_eV": -0.6}}, "states_at_the_fermi_level_per_eV_per_atom": 0.83, "mean_states_per_eV_per_atom_in_ranges_from_the_fermi_level": {"−1.5 to 0 eV": 0.67, "−0.3 to 0 eV": 0.61, "0 to 0.3 eV": 0.41, "0 to 1.5 eV": 0.085}, "shares_at_the_fermi_level_percent": {"Se 4p": 68, "Au 5d": 14, "Ag 4d": 13, "Si 3p": 1, "the rest": 4}, "states_at_the_fermi_level_per_eV_per_atom_of_its_element": {"Ag 4d": 0.44, "Au 5d": 0.9, "Si 3p": 0.053, "Se 4p": 1.13}}, "structure": {"cell": {"a": 5.81, "c": 11.579}, "sites": [["Ag", "4d", 0, 0.5, 0.25], ["Au", "2a", 0, 0, 0], ["Si", "2b", 0, 0, 0.5], ["Se", "8i", 0.2277, 0.2277, 0.3868]], "relaxed_in": "r²SCAN+rVV10", "starting_structure": "a calculated one from the Alexandria database"}, "ground_state": {"method": "r²SCAN+rVV10", "program": "our DFT code", "energy_above_hull_meV_per_atom": 105, "magnetic_order": "none"}, "notes_on_the_results": {"notes": ["Part of Si 3p lies far down, among the s bands, which pull its lower mark down to −13.5 eV, and can pull its centre too, which comes out at −6.44 eV, so neither is given as a value.", "Within 1.5 eV of the Fermi level the density of states, per eV and atom and averaged over about 0.1 eV, is highest (1.15) at −1.00 eV. It stays above half of that from −1.38 to −0.68 eV. Unaveraged, it is under 0.002, as in a gap or a very light band, from about +0.18 to +1.13 eV."]}, "run_times": {"this_property": ["Our DFT code, r²SCAN+rVV10 single point with density of states (8 atoms, 7×7×7 k-mesh, 13×13×13 k-mesh for the density of states): 17 s on 16 vCPUs (AMD EPYC)."]}}